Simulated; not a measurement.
{"formula": "Sr3ZnTa2O9", "space_group": "P-3m1", "property": "orbital make-up of the electronic states", "method": {"name": "r²SCAN, with Löwdin's projections of the states", "program": "our DFT code", "known_error": "In our tests on 61 crystals, our DFT code and VASP agreed within 0.05 eV on a centre and 1 point on a share nine times in ten, but another choice of orbitals often changes a share by 10 to 60% of itself, and typically moves a centre by 0.1 eV, or by 0.3 for an early metal's d and 0.7 for a metal's p."}, "notes": ["Our DFT code projects the states on free atoms' orbitals, made orthogonal by Löwdin's method, and our own script averages over energy, so counts and shares are approximate.", "A shell's centre is the mean energy of the middle 80% of its filled states, over all its element's atoms, and its marks are the means around their 10% and 90% points. Its count includes its share of the bonds, so a formally empty shell has one too.", "What a shell has below the lowest energy that is counted, as in the 2s bands of N, O and F, is left out, so its count can be short.", "In our tests against measurement (in arXiv:1505.05245 and arXiv:2007.11150), r²SCAN put the d states of Zn and Cd 1.6 to 3.2 eV too high.", "Energies are from the valence-band top, and states are counted down to −12 eV, or −17 for Zn 3d. A shell may have gaps between its marks, so its centre is a mean and needn't be a level. Weight in a distant band can pull a mark far out, and the centre too.", "The shares of the highest filled and the lowest empty state are means over any states that are degenerate with them. Those within 0.3 eV can differ, since a flatter band nearby can outweigh that state.", "The rest of the states lies in shells that aren't named, such as most elements' outer s, or in no orbital, as between the atoms. Most metals' empty p shells aren't projected on, so their neighbours' counts and shares take in part of that weight.", "The empty d shell of Sr is projected on for the shares, and not for the counts.", "The d shell of Sr is wide enough to take in part of the neighbours' states, so its weight in the filled states can be too high.", "These states are calculated without spin–orbit coupling, which would split Ta 5d.", "The remaining notes are on the crystal's structure and ground state.", "In a wide-gap oxide of Ti, V, Nb, Ta, Mo or W, the gap in r²SCAN is typically 0 to 15% below the measured edge of absorption, by our tests.", "With spin–orbit coupling a gap in r²SCAN is usually too narrow, so it needn't be nearer the real one than the gap without."], "values": {"filled_shells": {"Zn 3d": {"electrons_per_atom": 9.9, "centre_eV": -3.6, "lower_mark_eV": -4.8, "upper_mark_eV": -1.0}, "Ta 5d": {"electrons_per_atom": 2.4, "centre_eV": -3.73, "lower_mark_eV": -5.0, "upper_mark_eV": -2.1}, "O 2p": {"electrons_per_atom": 5.1, "centre_eV": -2.22, "lower_mark_eV": -4.6, "upper_mark_eV": -0.5}}, "shares_within_0.3_eV_of_the_valence_band_top_percent": {"O 2p": 82, "Zn 3d": 13, "Ta 5d": 1, "Sr 4d": 1, "the rest": 3}, "shares_within_0.3_eV_of_the_conduction_band_bottom_percent": {"Ta 5d": 70, "O 2p": 15, "Sr 4d": 10, "the rest": 5}, "shares_of_the_highest_filled_state_percent": {"O 2p": 76, "Zn 3d": 20, "Ta 5d": 1, "the rest": 3}, "shares_of_the_lowest_empty_state_percent": {"Ta 5d": 69, "O 2p": 14, "Sr 4d": 10, "Zn 3d": 1, "the rest": 7}}, "structure": {"cell": {"a": 5.668, "c": 6.978}, "sites": [["Sr", "1a", 0, 0, 0], ["Sr", "2d", "1/3", "2/3", 0.34], ["Zn", "1b", 0, 0, 0.5], ["Ta", "2d", "1/3", "2/3", 0.8228], ["O", "3e", 0.5, 0, 0], ["O", "6i", 0.1699, 0.8301, 0.6738]], "relaxed_in": "r²SCAN", "starting_structure": "a calculated one from the Materials Project"}, "ground_state": {"method": "r²SCAN", "program": "our DFT code", "energy_above_hull_meV_per_atom": 0, "magnetic_order": "none"}, "run_times": {"this_property": ["Our DFT code, r²SCAN single point with density of states, 2 runs (15 atoms, 100 k-points, 1,152-point k-mesh for the density of states): 9 to 10 s each on 16 vCPUs (AMD EPYC).", "Of these, the runs added for the analysis of the shells used 2.4 vCPU-minutes.", "Of these, the runs added for the analysis of the band edges used 2.7 vCPU-minutes."]}}